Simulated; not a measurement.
{"fragment": "SiH2F", "formula": "SiH2F", "face": "Mo(111)", "about": "Part of a network of reactions for the thermal atomic layer deposition of Mo on itself. The slab was cut from the crystal at rev-vdW-DF2's lattice (a = 3.149 Å), and is 9.7 Å thick, with its lowest 50% of atoms held. In rev-vdW-DF2 its surface energy is 8% above that of the lowest face that was tried, (110). In rev-vdW-DF2's tests of this slab with Cl, CO and an adatom, a finer k-mesh than the energies' moved an energy of adsorption by up to 0.03 eV (1.5%), a wider cell (where the site was the same) by 0.010 eV (0.6%), and more held layers by 0.06 eV (3.7%), where the percentages are of those energies' mean size.", "method": "Plane-wave PAW DFT. rev-vdW-DF2 made the structures and vibrations, from starts that learned potentials proposed, and r²SCAN+rVV10, optB88-vdW and RPBE are single points on those structures. optB88-vdW is close kin to rev-vdW-DF2, so their agreement shows little, and RPBE has no dispersion, so it binds large fragments too weakly. A star marks what is adsorbed. Each fragment is alone in its cell on a clean face, where a film that grows is crowded and rough. Energies are electronic, with no zero-point energy unless they say so. The slab is Mo84, with its lowest 42 atoms held, in a cell of 1.20 nm² by 25 Å, with a dipole correction. Its k-mesh is 2×2 shifted for structures and 3×3 shifted for energies, which are extrapolated from a Gaussian smearing of 0.2 eV. Each energy had a search for lower electronic states. rev-vdW-DF2's also tested for a magnet, and the other methods have spin only where it found one. Free molecules and solids were relaxed in rev-vdW-DF2 too, in cells and meshes of their own, and each method has one cutoff for them and the slab. Atoms count as bonded within 1.22 times the sum of their covalent radii plus 0.1 Å, and hollows of different stacking aren't told apart. Wavenumbers are with the slab held still, so by the reduced mass the stretch of a bond to one of its atoms is too low, by up to about half where that atom is much the lighter.", "search": "The learned potential PET-MAD relaxed 40 starts, which were made by docking it at random sites. It then tried 16 changes to the lowest. Another learned potential relaxed 96 more starts. DFT relaxed 2 of the proposed structures.", "known_errors": ["Against 9 binding energies of H, O and small molecules on Ru, Rh and Ir, derived from measurements, the mean absolute error was 0.33 eV (29% of the mean size) in rev-vdW-DF2, 0.49 (43%) in r²SCAN+rVV10, 0.33 (29%) in optB88-vdW and 0.29 (25%) in RPBE. In rev-vdW-DF2, all of them were too strong. RPBE's error is mostly that of NH₃ and two alkanes, which it binds too weakly or not at all. In rev-vdW-DF2, 7 differences between them of over 0.2 eV (0.61 on average) were 25% off, and 100% had the right sign. So rev-vdW-DF2 missed our pass mark (0.2 eV and 25%, with differences under 50% off and 85% right in sign). Trends between faces are barely tested. No measured case had a halogen, a precursor or a large ligand, or was on Mo or a compound.", "A random 75 early fragments were searched again, about three times as hard and from another seed. In rev-vdW-DF2 that found a state over 0.1 eV lower (3% of a mean formation energy) in 6 of them, by at most 0.8 eV. The larger ones among them had had about 50 to 65 starts on PET-MAD, where later ones have 112."], "first_starts_that_became_something_else_on_PET-MAD": {"SiF* + 2 H*": 16, "SiHF* + H*": 8}, "formation_energy_eV": {"reaction": "HF(g) + SiH4(g) → SiH2F* + 1.5 H2(g)", "rev-vdW-DF2": -3.58, "r²SCAN+rVV10": -4.02, "optB88-vdW": -3.44, "RPBE": -2.87, "range": "1.15 eV, 33% of their mean size (0.58 eV without RPBE)", "signs": "agree"}, "in_rev-vdW-DF2": {"bonded": "F to 1 Mo; Si to 7 Mo; H to 1 Mo (×2)", "bonds_to_the_slab_Å": {"F1–Mo(s)": [2.38], "Si2–Mo(s)": [2.46, 2.63, 2.63, 2.89, 2.95, 3.12, 3.12], "H3–Mo(s)": [1.94], "H4–Mo(s)": [1.94]}, "own_bonds_Å": {"F1–Si2": 1.72, "Si2–H3": 1.64, "Si2–H4": 1.64}, "bader_charge_e": -0.78, "bader_charges_e": {"F1": -0.87, "Si2": 1.31, "H3": -0.61, "H4": -0.61}, "work_function_eV": {"clean": 4.27, "with_it": 4.45}, "d_band_centre_of_the_bonded_atoms_when_clean_eV": -0.17, "largest_move_of_a_slab_atom_Å": 0.12, "wavenumbers_cm-1": "138 160 181 249 303 522 556 600 1129 1291 1406 1414", "poses_and_their_eV_above_it_on_the_structures_mesh": [["F to 1 Mo; Si to 7 Mo; H to 1 Mo (×2)", 0.0], ["Si to 3 Mo; H to 1 Mo (×2)", 0.57]], "structure_Å": "F1 0.00 0.00 1.97; Si2 0.88 1.03 0.91; H3 0.42 2.38 1.70; H4 2.29 0.78 1.70; Mo(s) -0.93 -1.06 0.05; Mo(s) 0.79 0.92 -1.55; Mo(s) -1.76 1.41 -0.71; Mo(s) 1.63 -1.53 -0.71; Mo(s) 2.50 2.89 -0.71; Mo(s) -0.05 3.34 0.08; Mo(s) 3.31 0.44 0.08"}, "run_times": ["a search for a fragment's poses with the learned potential PET-MAD (88 atoms): 255 s on 16 vCPUs (AMD EPYC).", "relaxations with a learned potential, and not DFT (88 atoms): 8 s on one shared H100.", "rev-vdW-DF2 relaxation of a slab, 3 runs (84 to 88 atoms): 71 to 167 s each on 16 vCPUs (AMD EPYC, Intel Xeon).", "rev-vdW-DF2 single point on a slab, with a search for lower electronic states, 3 runs (84 to 88 atoms): 55 to 929 s each on 16 vCPUs (AMD EPYC, Intel Xeon).", "r²SCAN+rVV10 single point on a slab, with a search for lower electronic states, 2 runs (84 to 88 atoms): 183 to 365 s each on 16 vCPUs (AMD EPYC, Intel Xeon).", "optB88-vdW single point on a slab, with a search for lower electronic states, 2 runs (84 to 88 atoms): 81 to 136 s each on 16 vCPUs (Intel Xeon).", "RPBE single point on a slab, with a search for lower electronic states, 2 runs (84 to 88 atoms): 81 to 168 s each on 16 vCPUs (AMD EPYC, Intel Xeon).", "rev-vdW-DF2 force constants of an adsorbate by finite differences in the DFT code (88 atoms): 664 s on 16 vCPUs (Intel Xeon)."]}